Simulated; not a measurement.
{"formula": "Na2CuZnF6", "space_group": "P2_1/c", "property": "electric field gradients and quadrupole couplings", "method": {"name": "r²SCAN+U (U = 3 eV on Cu)", "program": "dft", "known_error": "In our tests on 74 crystals, none a known magnet or with a U, 83 quadrupole couplings lay typically 10% from the measured ones, but small ones can be far off, and in four salts with nearly degenerate d orbitals Fe's Mössbauer splittings were mostly 1.6 to 3 times too large."}, "notes": ["The gradients are for atoms at rest. Vzz is the tensor's principal value of largest size. A coupling is the size of eQVzz/h, for the isotope's tabulated quadrupole moment Q (Stone, IAEA, INDC(NDS)-0833, 2021). A site's number counts its element's sites in the structure's order.", "The gradients are those of the magnetic state, whose order, uneven filling of the orbitals or slight distortion can give a site a gradient or an asymmetry that the structure's symmetry forbids. Where it makes a site's atoms differ, the largest is given. An NQR line leaves out the hyperfine field of that order, which would split it.", "The remaining notes are on the crystal's structure and ground state.", "In our tests on five chlorides and bromides, the gap in r²SCAN with a U was up to 1.5 eV too narrow. We have tested no fluoride, whose gap may be several eV too narrow.", "r²SCAN+U can choose the wrong magnetic order, or give one to a crystal that really has none."], "caution": "The crystal's structure or ground state is in some doubt; see the notes after the results.", "structure": {"cell": {"a": 5.398, "b": 5.649, "c": 9.199, "beta": 124.75}, "sites": [["Na", "4e", 0.273, 0.0643, 0.7549], ["Cu", "2a", 0, 0, 0], ["Zn", "2d", 0.5, 0, 0.5], ["F", "4e", 0.132, 0.0371, 0.2391], ["F", "4e", 0.2602, 0.6904, 0.0593], ["F", "4e", 0.3609, 0.1998, 0.0516]], "relaxed_in": "r²SCAN+U (U = 3 eV on Cu)", "starting_structure": "a calculated one from the Alexandria database"}, "values": {"sites": {"Na": {"Vzz_1e21_V_per_m2": -0.6, "asymmetry": 0.09, "isotope": "23Na", "quadrupole_coupling_size_MHz": 1.51, "highest_NQR_line_MHz": 0.756}, "Cu": {"Vzz_1e21_V_per_m2": 28.9, "asymmetry": 0.24, "Vzz_axis": "towards a neighbouring F", "isotope": "63Cu", "quadrupole_coupling_size_MHz": 154, "highest_NQR_line_MHz": 77.5}, "Zn": {"Vzz_1e21_V_per_m2": 3.59, "asymmetry": 0.59, "isotope": "67Zn", "quadrupole_coupling_size_MHz": 10.6, "highest_NQR_line_MHz": 3.0}, "F1": {"Vzz_1e21_V_per_m2": 10.1, "asymmetry": 0.18}, "F2": {"Vzz_1e21_V_per_m2": 7.83, "asymmetry": 0.08}, "F3": {"Vzz_1e21_V_per_m2": 8.25, "asymmetry": 0.09}}}, "ground_state": {"method": "r²SCAN+U", "program": "dft", "energy_above_hull_meV_per_atom": 9, "magnetic_order": "antiferromagnetic"}, "notes_on_the_results": {"notes": ["By Löwdin's projections, Cu's d orbitals hold 9.15 electrons, and dxy + dx²−y² − (dxz + dyz)/2 − dz² is +0.80, with z along the axis of Vzz. These counts move charge from anions to cations, so they compare only between sites with like neighbours, and to about 0.03 electron. A positive imbalance makes Vzz more positive, but uneven p orbitals, which aren't counted, often outweigh it.", "The remaining notes are on the crystal's structure and ground state.", "The electrons with a U may settle in several states, and this is the lowest that a search found in this cell."]}, "run_times": {"this_property": ["r²SCAN+U single point with electric field gradients (20 atoms, 168 k-points, spin-polarised): 55 s on 16 vCPUs (Intel Xeon).", "r²SCAN+U single point (20 atoms, 168 k-points, spin-polarised): 1.7 min on 16 vCPUs (Intel Xeon).", "Together these used 42 vCPU-minutes."]}}